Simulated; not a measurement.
{"formula": "CdZn(SCN)4", "space_group": "I-4", "property": "effective masses", "method": {"name": "r²SCAN without spin–orbit coupling or phonons, as the bare bands' conductivity masses, averaged over each edge's carriers at 300 K", "program": "The DFT code and BoltzTraP2 26.3.1"}, "notes": ["A carrier's mass is the harmonic mean over directions.", "The distance to the next band is the least at one k-point, among the states within 0.1 eV of the edge.", "Coordinates of k are in the reciprocal axes of the conventional cell.", "The remaining notes are on the crystal's structure and ground state.", "The gap in r²SCAN is typically 20 to 30% too narrow, by our tests."], "caution": "Some of these results are doubtful; see the notes after them.", "values": {"electron_mass_mₑ": 3.1, "electron_masses_by_direction_mₑ": {"in the ab plane": 3.0, "along c": 3.2}, "electron_density_of_states_mass_mₑ": 2.8, "effective_density_of_conduction_states_at_300_K_per_cm3": 1.2e+20, "conduction_bottom_at": "Γ", "distance_to_the_next_conduction_band_eV": 0.74, "hole_mass_mₑ": 10, "hole_masses_by_direction_mₑ": {"in the ab plane": 13, "along c": 6.8}, "hole_density_of_states_mass_mₑ": 12, "effective_density_of_valence_states_at_300_K_per_cm3": 1e+21, "valence_top_at": "zone-boundary point k = (0.5, 0, 0.5)", "distance_to_the_next_valence_band_eV": 0.01}, "structure": {"cell": {"a": 11.116, "c": 4.548}, "sites": [["Cd", "2a", 0, 0, 0], ["Zn", "2c", 0, 0.5, 0.25], ["C", "8g", 0.0734, 0.2753, 0.8849], ["N", "8g", 0.0441, 0.3611, 0.0131], ["S", "8g", 0.1179, 0.1571, 0.6993]], "relaxed_in": "r²SCAN", "starting_structure": "a measured one from the Crystallography Open Database"}, "ground_state": {"method": "r²SCAN", "program": "dft", "energy_above_hull_meV_per_atom": 271, "magnetic_order": "none"}, "notes_on_the_results": {"on_the_method": {"known_error": "We have no test on bands as narrow as its electrons' and holes', whose masses depend strongly on the functional, and whose real carriers often hop as small polarons."}}, "run_times": {"this_property": ["r²SCAN single point with band energies, 2 runs (14 atoms, 45 k-points): 12 s (bands at 12 k-points) and 14 s (bands at 31 k-points) on 4 vCPUs (AMD EPYC).", "r²SCAN single point with band energies, 3 runs (14 atoms, 45 k-points): from 16 s (bands at 207 k-points) to 22 s (bands at 320 k-points) on 16 vCPUs (AMD EPYC), summing to 58 s.", "BoltzTraP2, band interpolation and Boltzmann transport (14 atoms, 5 bands, 210 irreducible k-points): 4 s on 4 vCPUs (AMD EPYC).", "Together these used 17 vCPU-minutes."]}}